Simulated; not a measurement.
{"fragment": "Si2Cl6", "formula": "Si2Cl6", "covered_by": "PF3*, 2 in the cell, or 1.7 a nm²", "face": "NiSi₂(111)", "about": "Part of a network of reactions for the thermal atomic layer deposition of NiSi2 on itself. The slab was cut from the crystal at rev-vdW-DF2's lattice (a = 5.437 Å), and is 10.9 Å thick, with its lowest 50% of atoms held and Si outermost. In rev-vdW-DF2 it had the lowest surface energy of 18 endings of 9 low-index faces that aren't polar, each in its smallest cell, at chemical potentials midway between those of the film's equilibria with its two neighbouring solids. In rev-vdW-DF2's tests of this slab with Cl, CO and an adatom, a finer k-mesh than the energies' moved an energy of adsorption by up to 0.02 eV (2.5%), a wider cell (where the site was the same) by 0.009 eV (1.1%), and more held layers by 0.01 eV (1.2%), where the percentages are of those energies' mean size.", "method": "Plane-wave PAW DFT in our DFT code. rev-vdW-DF2 made the structures and vibrations, from starts that learned potentials proposed, and r²SCAN+rVV10, optB88-vdW and RPBE are single points on those structures. optB88-vdW is close kin to rev-vdW-DF2, so their agreement shows little. RPBE has no dispersion, so it binds large fragments too weakly, to the slab and to each other. A star marks what is adsorbed. Energies are electronic, with no zero-point energy unless they say so. PET-MAD ran with D3 dispersion. The slab is Ni36Si72, with its lowest 54 atoms held, in a cell of 1.15 nm² by 30 Å, with a dipole correction. Its k-mesh is 2×2 shifted for structures and 3×3 shifted for energies, which are extrapolated from a Gaussian smearing of 0.2 eV. Each energy had a search for lower electronic states. rev-vdW-DF2's also tested for a magnet, and the other methods have spin only where it found one. In a bond or a structure the slab's atoms are marked (s) and the layer's (l), and z is from the slab's highest atom under the layer alone. Atoms count as bonded within 1.22 times the sum of their covalent radii plus 0.1 Å, and hollows of different stacking aren't told apart. Wavenumbers are with the slab held still, so by the reduced mass the stretch of a bond to one of its atoms is too low, by up to about half where that atom is much the lighter. The layer is held still too, so the stretch of a heavy atom's bond to one of its light atoms can be several times too low. The layer's copies are spectators, and whatever the equation names is added to them. Every structure has that same count, which stay whole on the slab but are arranged anew, and its energy is taken against the layer alone, as its own search arranged it, which needn't be the lowest way. What is added can squeeze the spectators into the rest of a small cell, which can cost more than on a wide face at this coverage. Only a metal atom that is added, bare or in a complex, may bond to spectators, and not if one of its ligands is their like. Any other bond to one counts as another species, and so as another step. Whether such a layer would form, or last at a process's temperature, isn't tested here.", "the_layer_alone_in_rev-vdW-DF2": {"copies_by_their_bonds": {"P to 1 Si": 2}}, "known_errors": ["Against 9 binding energies of H, O and small molecules on Ru, Rh and Ir, derived from measurements, the mean absolute error was 0.33 eV (29% of the mean size) in rev-vdW-DF2, 0.49 (43%) in r²SCAN+rVV10, 0.33 (29%) in optB88-vdW and 0.29 (25%) in RPBE. In rev-vdW-DF2, all of them were too strong. RPBE's error is mostly that of NH₃ and two alkanes, which it binds too weakly or not at all. In rev-vdW-DF2, 7 differences between them of over 0.2 eV (0.61 on average) were 25% off, and 100% had the right sign. So rev-vdW-DF2 missed our pass mark (0.2 eV and 25%, with differences under 50% off and 85% right in sign). Trends between faces are barely tested. No measured case had a halogen, a precursor or a large ligand, or was on Mo or a compound.", "That check is of clean faces. Among spectators only two values were checked, water's binding among O on Ru and CO's barrier to burning among O on Rh (with 0.44 of a layer, against the measured 0.5), and the mean absolute error was 0.18 eV (20% of the mean size) in rev-vdW-DF2, 0.33 (37%) in r²SCAN+rVV10, 0.18 (21%) in optB88-vdW and 0.27 (30%) in RPBE. These are too few for a pass.", "A lower arrangement may exist. A fragment that is no step's reactant has seldom had such a start.", "Of 161 random states and tops on covered faces, a search twice as long from another seed found one lower by over 0.1 eV for 29 (18%), by 1.12 eV at most, and only a higher one for 25. It found one for 1 of the 2 that had none.", "In 14 random cases with no spin in the narrower cells, VASP's r²SCAN+rVV10 gave the saddles' heights over their two ends within 0.008 eV of this program's on average (1.0% of their mean size), and 0.04 eV at worst."], "search": "The learned potential PET-MAD relaxed 56 starts, and then 32 changes to the lowest. The starts brought the free molecule down onto the layer or into a hole in it, or took its poses from the clean face, so a lower form may lie behind a barrier. Another learned potential relaxed the lowest again. DFT relaxed 5 of the proposed structures.", "reaction": "Si2Cl6(g) → Si2Cl6*", "its_energy_eV": {"covered": {"rev-vdW-DF2": -0.6, "r²SCAN+rVV10": -0.6, "optB88-vdW": -0.82, "RPBE": 0.27, "range": "1.09 eV, 190% of their mean size (0.22 eV without RPBE)", "signs": "differ, but only by RPBE's"}, "clean": {"rev-vdW-DF2": -0.49, "r²SCAN+rVV10": -0.51, "optB88-vdW": -0.65, "RPBE": 0.38}}, "rise_from_the_clean_face_eV": {"rev-vdW-DF2": -0.11, "r²SCAN+rVV10": -0.09, "optB88-vdW": -0.17, "RPBE": -0.1, "range": "0.08 eV, 68% of their mean size (0.08 eV without RPBE)", "signs": "agree"}, "in_rev-vdW-DF2": {"bonded": "it lies clear of the slab", "bonded_on_the_clean_face": "no bond to the slab", "bonds_to_the_slab_Å": "none, and the nearest contact is 3.60 Å", "own_bonds_Å": {"Cl1–Si2": 2.05, "Si2–Cl3": 2.05, "Si2–Cl4": 2.05, "Si2–Si5": 2.34, "Si5–Cl6": 2.05, "Si5–Cl7": 2.05, "Si5–Cl8": 2.05}, "bader_charge_e": -0.06, "bader_charges_e": {"Cl1": -0.71, "Si2": 2.15, "Cl3": -0.74, "Cl4": -0.72, "Si5": 2.15, "Cl6": -0.72, "Cl7": -0.73, "Cl8": -0.73}, "work_function_eV": {"the_layer_alone": 4.33, "with_it": 4.35}, "wavenumbers_cm-1": "5 10 14 16 26 31 38 59 60 115 116 121 163 165 196 197 225 329 429 559 560 571 579 591", "to_the_nearest_spectators_Å": ["Cl3–F(l) 3.66", "Cl1–F(l) 3.70"], "structure_Å": "Cl1 0.00 0.00 5.50; Si2 1.83 -0.54 4.74; Cl3 2.21 0.54 3.04; Cl4 3.29 -0.15 6.13; Si5 1.82 -2.83 4.25; Cl6 1.72 -3.90 5.99; Cl7 3.54 -3.31 3.25; Cl8 0.18 -3.26 3.10; F(l) 3.17 4.07 2.97; F(l) -2.63 0.79 3.02"}, "run_times": ["a search for a fragment's layers with the learned potential PET-MAD (144 atoms): 3,262 s on 16 vCPUs (AMD EPYC).", "anneals by molecular dynamics, and relaxations with a learned potential, and not DFT (116 atoms): 118 s on one shared H100.", "relaxations with a learned potential, and not DFT, 2 runs (116 to 124 atoms): 2 s each on one shared H100.", "rev-vdW-DF2 relaxation of a slab in our DFT code, 9 runs (116 to 124 atoms): 98 to 524 s each on 16 vCPUs (AMD EPYC, Intel Xeon).", "rev-vdW-DF2 single point on a slab in our DFT code, with a search for lower electronic states, 4 runs (116 to 124 atoms): 29 to 737 s each on 16 vCPUs (AMD EPYC, Intel Xeon).", "a search for a fragment's poses with the learned potential PET-MAD (116 atoms): 543 s on 16 vCPUs (Intel Xeon).", "a search for a fragment's poses among spectators with the learned potential PET-MAD (124 atoms): 476 s on 16 vCPUs (AMD EPYC).", "r²SCAN+rVV10 single point on a slab in our DFT code, with a search for lower electronic states, 2 runs (116 to 124 atoms): 179 to 356 s each on 16 vCPUs (AMD EPYC, Intel Xeon).", "optB88-vdW single point on a slab in our DFT code, with a search for lower electronic states, 2 runs (116 to 124 atoms): 88 to 109 s each on 16 vCPUs (AMD EPYC, Intel Xeon).", "RPBE single point on a slab in our DFT code, with a search for lower electronic states, 2 runs (116 to 124 atoms): 98 to 116 s each on 16 vCPUs (Intel Xeon).", "rev-vdW-DF2 force constants of an adsorbate by finite differences in our DFT code, 2 runs (124 atoms): 574 to 1,074 s each on 16 vCPUs (AMD EPYC, Intel Xeon)."]}